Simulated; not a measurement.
{"formula": "Ag2AuAlF6", "space_group": "C2/m", "property": "effective masses", "method": {"name": "r²SCAN without spin–orbit coupling or phonons, as the bare bands' conductivity masses, averaged over each edge's carriers at 300 K", "program": "The DFT code and BoltzTraP2 26.3.1", "known_error": "We have no test on bands as narrow as its holes', whose masses depend strongly on the functional, and whose real carriers often hop as small polarons, while in our tests the electrons' masses of 12 semiconductors were 8% off HSE06's."}, "notes": ["A carrier's mass is the harmonic mean over directions.", "The distance to the next band is the least at one k-point, among the states within 0.1 eV of the edge.", "Spin–orbit coupling on its heavy atoms can change the masses markedly.", "Coordinates of k are in the reciprocal axes of the conventional cell.", "The remaining notes are on the crystal's structure and ground state.", "r²SCAN puts Cu's and Ag's filled d levels too high, so such a compound's gap is typically 1 to 2 eV too narrow, and can close."], "structure": {"cell": {"a": 6.937, "b": 8.334, "c": 5.043, "beta": 111.84}, "sites": [["Ag", "4g", 0, 0.1757, 0], ["Au", "2c", 0, 0, 0.5], ["Al", "2d", 0, 0.5, 0.5], ["F", "4i", 0.3141, 0, 0.6873], ["F", "8j", 0.149, 0.3477, 0.7383]], "relaxed_in": "r²SCAN", "starting_structure": "a calculated one from the Alexandria database"}, "values": {"electron_mass_mₑ": 1.1, "electron_masses_by_direction_mₑ": {"at 2° from the normal to the bc plane": 0.56, "along b": 1.5, "at 2° from c": 2.7}, "electron_density_of_states_mass_mₑ": 1.3, "effective_density_of_conduction_states_at_300_K_per_cm3": 3.7e+19, "conduction_bottom_at": "Γ", "distance_to_the_next_conduction_band_eV": 3.31, "hole_mass_mₑ": 3.7, "hole_masses_by_direction_mₑ": {"at 10° from [10−1]": 2.1, "at 9° from [101]": 4.4, "along b": 9.4}, "hole_density_of_states_mass_mₑ": 6.7, "effective_density_of_valence_states_at_300_K_per_cm3": 4.4e+20, "valence_top_at": "near k = (0.18, 0, 0.15)", "distance_to_the_next_valence_band_eV": 0.12}, "ground_state": {"method": "r²SCAN", "program": "dft", "energy_above_hull_meV_per_atom": 47, "magnetic_order": "none"}, "run_times": {"this_property": ["r²SCAN single point with band energies, 2 runs (10 atoms, 80 k-points): 12 s (bands at 1 k-point) and 21 s (bands at 113 k-points) on 4 vCPUs (AMD EPYC).", "r²SCAN single point with band energies, 4 runs (10 atoms, 80 k-points): from 8 s (bands at 320 k-points) to 14 s (bands at 300 k-points) on 16 vCPUs (AMD EPYC), summing to 45 s.", "BoltzTraP2, band interpolation and Boltzmann transport (10 atoms, 3 bands, 636 irreducible k-points): 8 s on 4 vCPUs (AMD EPYC).", "Together these used 15 vCPU-minutes."]}}